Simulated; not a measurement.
{"formula": "V5WCr6", "space_group": "Cmmm", "property": "magnetic ground state among collinear orders", "method": {"name": "r²SCAN", "program": "dft", "known_error": "On metals of V to Ni other than oxides and halides in our tests, it told rightly whether a magnet has a net moment or is an antiferromagnet in 82 of 96, made strong magnets' net moments 14% too large on average, and gave moments to 13 of 22 that have no magnetic order. Its competing phases and elements may have used any of our builds. Put on one zero, their energies agreed within 0.13 meV per atom in nine of ten, but about one magnetic run in fifty ended in another state."}, "notes": ["The moments are spins alone, and a site's is that within a sphere whose radius is about 0.4 of its atom's shortest bond.", "A label such as V1 counts that element's sites, in the structure's order.", "The values with spin–orbit coupling rest on a further run, with no atom moved and the spins started along c. All the others leave it out.", "Moments that are too large can reverse the polarisation's sign, as they do in iron.", "r²SCAN puts the magnetic metals Cr, Fe and Co too low in energy beside many of their compounds, so one that has been made can seem unstable, most of all where that element is among its competing phases.", "In our tests r²SCAN made most magnetic metals' net moments too large, a few by over half. A weak moment can be several times too large, and even a large one may not be real."], "caution": "Some of these results are doubtful; see the notes after them.", "structure": {"cell": {"a": 4.179, "b": 12.538, "c": 5.909}, "sites": [["V", "2a", 0, 0, 0], ["V", "4i", 0, 0.333, 0], ["V", "4j", 0, 0.3314, 0.5], ["W", "2d", 0, 0, 0.5], ["Cr", "4l", 0, 0.5, 0.2479], ["Cr", "8n", 0, 0.1676, 0.2484]], "relaxed_in": "r²SCAN", "starting_structure": "a calculated one from the Alexandria database"}, "values": {"magnetic_order": "ferrimagnetic", "kind_of_order_is_decided_in_this_method": true, "net_moment_μB_per_formula_unit": 3.41, "magnetisation_T": 0.26, "site_moments_μB": {"V1": -1.03, "V2": -0.95, "V3": -1.0, "W": -0.45, "Cr1": 1.45, "Cr2": 1.55}, "spin_polarisation_at_fermi_level_percent": -60, "with_spin_orbit": {"sizes_of_spin_moments_μB": {"V": 0.97, "W": 0.44, "Cr": {"from": 1.45, "to": 1.56}}, "net_spin_moment_μB_per_formula_unit": 3.57}, "without_it_on_the_same_k_points": {"sizes_of_spin_moments_μB": {"V": 0.97, "W": 0.45, "Cr": {"from": 1.45, "to": 1.56}}, "net_spin_moment_μB_per_formula_unit": 3.58}, "list_of_orders": [{"order": "the ground state's order (spins opposed in all of the Cr2–V3 pairs at 2.53 Å, all of the Cr2–V2 pairs at 2.55 Å and none of the Cr1–Cr1 pairs at 2.93 Å)", "energy_meV_per_magnetic_atom": 0}, {"order": "spins opposed in none of the Cr2–V3 pairs at 2.53 Å, 2/3 of the Cr2–V2 pairs at 2.55 Å and none of the Cr1–Cr1 pairs at 2.93 Å (0.5 to 0.9 μB on V and 0.9 to 1.3 μB on Cr)", "energy_meV_per_magnetic_atom": 18.0}, {"order": "spins opposed in all of the Cr1–Cr1 pairs at 2.93 Å (no moment on V and 0.3 μB on Cr)", "energy_meV_per_magnetic_atom": 29}]}, "ground_state": {"method": "r²SCAN", "program": "dft", "energy_above_hull_meV_per_atom": 56}, "notes_on_the_results": {"notes": ["By their coarse meshes of k-points, the list's energies can be several meV off.", "The polarisation is averaged over about 0.1 eV, and is negative since it favours the minority spin.", "Spins are opposed in all of the Cr2–V3 pairs at 2.54 Å and in all of the Cr2–V2 pairs at 2.55 Å.", "This is the lowest state found from 94 collinear starts. The list's distances and energies, per V or Cr atom, are from rougher runs with fewer k-points, on the structure relaxed from parallel spins. Some spins of a parallel start turned over by themselves, so there is no relaxed parallel state to compare with. The list leaves out the state without moments, which lies at +30."]}}